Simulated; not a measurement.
{"formula": "C6H4AgN5", "space_group": "P-1", "property": "surface energy and band edges", "of": {"face": "(1 2 2)", "termination": "AgCN5H3, with C5H at 0.22 Å beneath it as cut"}, "method": {"name": "r²SCAN+rVV10 on a slab, with HSE06 for the band edges that are marked so", "program": "dft", "known_error": "In our tests on ten faces, ionisation energies were on average 0.4 eV off in HSE06 and 0.8 in r²SCAN, and up to 1.1 and 1.7 too low (MgO), and seven faces' affinities 0.3 and 0.4 eV off on average, and up to 0.9 and 1.2; the surface energy is untested."}, "notes": ["Layers, chains or molecules can stay where the learned potential left them, with forces under the limit, so the outer atoms' moves are unsure.", "The cut breaks 1.8 Ag–N (2.45 Å) bonds per nm², for the two new faces together.", "The slab is bare and stoichiometric. A learned potential (PET-OMat) chose its cut and starting positions, from which r²SCAN+rVV10 relaxed it, with its middle held. A reconstruction may have been missed.", "The remaining notes are on the crystal's structure and ground state.", "The gap in r²SCAN+rVV10 is typically 20 to 30% too narrow, by our tests."], "values": {"surface_energy_J_per_m2": 0.16, "ionisation_energy_eV": 5.86, "electron_affinity_eV": 2.99, "ionisation_energy_hse06_eV": 6.6, "electron_affinity_hse06_eV": 2.59, "gap_at_face_eV": 2.88, "tensile_surface_stress_averaged_over_directions_N_per_m": 0.1, "outer_atoms_move_out_from_slab_middle_A": {"N": {"least": -0.14, "greatest": 0.03}, "C": 0.06, "H": 0.13, "Ag": -0.46}}, "structure": {"cell": {"a": 6.23, "b": 7.463, "c": 7.937, "alpha": 77.89, "beta": 77.11, "gamma": 67.68}, "sites": [["Ag", "2i", 0.2204, 0.1534, 0.4001], ["C", "2i", 0.008, 0.2815, 0.9505], ["C", "2i", 0.1168, 0.5667, 0.1659], ["C", "2i", 0.12, 0.8022, 0.8978], ["C", "2i", 0.2237, 0.4579, 0.6633], ["C", "2i", 0.2516, 0.2236, 0.9207], ["C", "2i", 0.3616, 0.3111, 0.7734], ["N", "2i", 0.0123, 0.478, 0.3046], ["N", "2i", 0.0296, 0.9153, 0.7568], ["N", "2i", 0.2118, 0.9505, 0.6499], ["N", "2i", 0.3501, 0.7689, 0.8798], ["N", "2i", 0.4024, 0.8628, 0.724], ["H", "2i", 0.3074, 0.5098, 0.1412], ["H", "2i", 0.301, 0.5317, 0.547], ["H", "2i", 0.3521, 0.1131, 1.013], ["H", "2i", 0.4483, 0.7342, 0.2543]], "relaxed_in": "r²SCAN+rVV10", "starting_structure": "a measured one from the Crystallography Open Database", "slab": {"atoms": 192, "thickness_A": 17.9, "surface_cell": {"a": 9.69, "b": 11.85, "gamma": 74.8}}}, "ground_state": {"method": "r²SCAN+rVV10", "program": "dft", "energy_above_hull_meV_per_atom": 303, "magnetic_order": "none"}, "notes_on_the_results": {"notes": ["The remaining notes are on the crystal's structure and ground state.", "Its volume ends 7% smaller than in the measured structure from which it began. The calculation leaves out thermal and zero-point expansion."]}, "run_times": {"this_property": ["The learned potential PET-OMat, first guess at the structure, which DFT may not use (32 atoms): 25 s on 4 vCPUs (AMD EPYC).", "The learned potential PET-OMat, screening and relaxations of candidate slabs, 4 runs: from 4.4 min (at most 128 atoms, 1 face) to 18 min (at most 128 atoms, 16 faces) on 16 vCPUs, summing to 36 min.", "r²SCAN+rVV10 relaxation in a fixed cell, 8 runs (cell with vacuum): from 31 s (64 atoms, 6 k-points, 8 steps) to 98 s (192 atoms, 4 k-points, 9 steps) on 16 vCPUs (AMD EPYC), summing to 9.3 min.", "r²SCAN+rVV10 single point, 15 runs: from 6 s (64 atoms, 4 k-points, cell with vacuum) to 87 s (192 atoms, 8 k-points, cell with vacuum) on 16 vCPUs, summing to 7.5 min.", "r²SCAN+rVV10 single point with band energies, 6 runs: from 5 s (32 atoms, 24 k-points, bands at 1 k-point) to 2.2 min (192 atoms, 8 k-points, bands at 17 k-points, cell with vacuum) on 16 vCPUs (AMD EPYC), summing to 7.3 min.", "HSE06 single point with band energies (32 atoms, 36 k-points, bands at 3 k-points): 33 s on 16 vCPUs (AMD EPYC).", "HSE06 single point, 4 runs (cell with vacuum): from 39 s (64 atoms, 4 k-points) to 2.5 min (128 atoms, 4 k-points) on 16 vCPUs (AMD EPYC), summing to 5.0 min.", "Together these used 18 vCPU-hours.", "These runs were for 4 cuts of its faces together."]}}